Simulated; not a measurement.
{"formula": "InGa7N8", "space_group": "Cm", "property": "point defect", "of": {"defect": "Ga vacancy", "site": ["Ga", "2a", 0.0865, 0, 0.6668]}, "method": {"name": "r²SCAN supercell at one k-point, searched from several starting structures in PBEsol, corrected for its size, and set against HSE06's band edges", "program": "VASP 6.6.1, with our DFT code for the band edges and the permittivity, and pydefect 0.10.1 for the correction", "known_error": "This sort of defect wasn't checked systematically, but donors' levels deeper than 0.1 eV were 0.4 eV from measured ones on average, and anion vacancies' 0.6 eV, and localised holes were up to 0.8 eV too deep; formation energies were 0.5 eV off for Schottky and Frenkel pairs, nearly all in halides, and a like calculation of neutral oxygen vacancies was 0.8 eV off."}, "notes": ["At a charge of −1 or above, the vacancy's holes can bond the anions around it in many ways. So further starting structures brought those anions together, or moved one towards the empty site. The most promising new structures, if any, were also relaxed in r²SCAN, and count where it finds them clearly lower. A still lower one isn't ruled out.", "The remaining notes are on the crystal's structure and ground state.", "The gap in r²SCAN is typically 20 to 30% too narrow, by our tests."], "caution": "Some of these results are doubtful; see the notes after them.", "values": {"host_band_gap_eV": 2.69, "stable_charges": [3, 1, -1, -2, -3], "further_charges_may_be_stable": true, "transition_levels": [{"charges": "+3/+1", "above_valence_band_eV": 0.72, "below_conduction_band_eV": 1.97}, {"charges": "+1/-1", "above_valence_band_eV": 1.06, "below_conduction_band_eV": 1.64}, {"charges": "-1/-2", "above_valence_band_eV": null, "below_conduction_band_eV": null}, {"charges": "-2/-3", "above_valence_band_eV": 2.16, "below_conduction_band_eV": 0.54, "kind": "hole localised at the defect"}], "formation_energy_with_fermi_level_at_valence_band_top_eV": {"+3": 3.96, "+2": 4.7, "+1": 5.4, "0": 6.95, "-1": 7.52, "-2": 9.27, "-3": 11.43}, "formation_energy_with_fermi_level_in_mid_gap_eV": 6.17, "growth_for_these_energies": {"chemical_potentials_from_elements_at_0_K_eV": {"Ga": -1.11}, "in_equilibrium_with": ["the phases into which the crystal would decompose, in its place", "elemental In", "solid GaN from the Materials Project", "solid InN from the Materials Project"]}, "unpaired_electrons": {"+3": 0, "+1": 0, "-1": 2, "-2": 1, "-3": 0}, "capture_of_a_carrier": {"charge_before": 0, "captures": "hole", "zero_phonon_line_eV": 1.55, "relaxation_energy_eV": 0.65, "mean_phonon_energy_meV": 65, "huang_rhys_factor": 10.1, "classical_barrier_to_nonradiative_capture_eV": 0.31, "emission_peak_if_radiative_eV": 0.89, "emission_width_at_300_K_eV": 0.53}}, "structure": {"cell": {"a": 10.509, "b": 6.455, "c": 7.669, "beta": 133.15}, "sites": [["In", "2a", 0, 0, 0], ["Ga", "2a", 0.0865, 0, 0.6668], ["Ga", "2a", 0.501, 0, 0.0054], ["Ga", "2a", 0.578, 0, 0.6665], ["Ga", "4b", 0.2498, 0.2524, 0.5026], ["Ga", "4b", 0.3363, 0.2496, 0.1729], ["N", "2a", 0.2018, 0, 0.0009], ["N", "2a", 0.2747, 0, 0.6686], ["N", "2a", 0.69, 0, 0.0039], ["N", "2a", 0.7544, 0, 0.6489], ["N", "4b", 0.0246, 0.2636, 0.1807], ["N", "4b", 0.4376, 0.2522, 0.5038]], "relaxed_in": "r²SCAN", "starting_structure": "an ordered model of a disordered alloy, made by putting other elements into a structure from the Materials Project or the Crystallography Open Database and relaxing it with the learned potential PET-OMat"}, "ground_state": {"method": "r²SCAN", "program": "our DFT code", "energy_above_hull_meV_per_atom": 30, "magnetic_order": "none"}, "notes_on_the_results": {"notes": ["Charges from +3 to −3 were calculated, in a supercell of 64 atoms whose images lie 10.0 Å apart. There, at one mean-value k-point, away from Γ, VASP relaxed 52 defect structures with PBEsol, and then, with r²SCAN, the best at each charge that the defect held. A relaxation stops, often at its first step in the second functional, once it is predicted to gain under 4 meV more in the first or 8 meV in the second, and that gain is counted. One that runs out of steps may have up to 50 meV left. The size correction (after Kumagai and Oba) uses a static permittivity of 10.0 to 11.0 by axis. Of three sites it is on the one that is lowest at a charge of −3, by 0.07 and 0.33 eV in PBEsol. Its other charges were started only there, and on another site its levels may differ. Of the five sites that Ga has, only three were calculated.", "Aligned by the mean electrostatic potential, HSE06's valence-band top lies 0.55 eV below r²SCAN's, and its conduction-band bottom 0.28 eV above r²SCAN's, whose gap is 1.87 eV with the supercell's settings. Unless it is said below, a deep level stays put while those edges move, so its depth changes by that edge's shift.", "The level (+3/+1) takes more than one electron at once, but there the charge +2 lies 0.02 eV higher, so near that a negative U isn't shown. The level (+1/−1) takes more than one electron at once (negative U), and there the charge 0 lies 0.49 eV higher. The level (−1/−2) isn't settled, since if the localised hole comes out too deep, it comes out too near the valence band. The crossing (−1/−3) doesn't depend on that, and lies 1.96 eV above the valence-band top. At the level (−2/−3) the hole is localised on a single N (one with 3 Ga neighbours). Its energy is taken from the orbital that it empties, in the distorted cell with that orbital filled, since r²SCAN would spread it out, and moves with the valence-band top from r²SCAN to HSE06.", "At a charge of −3, its 4 nearest N (at first 1.95 to 1.97 Å away) move about 0.2 Å outwards. At a charge of −1, with two unpaired electrons and 77% of the atoms' spin on four N, its 4 nearest N (at first 1.95 to 1.97 Å away) move about 0.2 Å outwards. At a charge of +1, one N atom nearby moves 2.1 Å, into the empty site, and then has 2 N at 1.41 Å. At a charge of +3, one N atom nearby moves 2.6 Å, into the empty site, and then has 3 N at 1.34 to 1.40 Å. At a charge of −2 the defect has the localised hole. 60% of its orbital is on one N. The N's 3 bonds to Ga, of 1.86 Å, lengthen by 0.06 Å.", "By these energies the crystal can't form from N₂ at 1000 K and 1 bar (−1.03 eV for N), so, of the growths that its competing phases allow, the one that needs the least of that gas is taken, whether or not it is the best. These energies put the crystal 30 meV per atom above its competing phases of other formulas, which is within the functional's error, so it is taken as level with them, which narrows the chemical potentials' range or fixes them.", "At a charge of 0 the defect can capture a hole from the valence-band top, which frees 1.55 eV. The atoms then move, by 1.6 amu^½ Å in mass-weighted distance, and give 0.65 eV to phonons, so the emission peaks at 0.89 eV. Of that relaxation, 0.16 eV is the correction for the cell's size, mostly for the ions' polarisation beyond it. The motion and its forces are only those within the cell. By the forces that set off that motion, the phonons' mean energy is 65 meV, and so the Huang–Rhys factor is 10. That makes the band 0.48 eV wide at half its height in the cold, and 0.53 eV at 300 K. The two states' parabolas cross 0.31 eV up, which is the classical barrier to capture without light. Any error in HSE06's gap passes into these energies. This capture is at the level (+1/0), 1.55 eV above the valence-band top and 1.15 eV below the conduction-band bottom. That isn't among the levels above, since the state at a charge of 0 misses being stable by 0.49 eV where it comes nearest. In that state, with one unpaired electron and 67% of the atoms' spin on one N, one N atom nearby moves 2.0 Å, into the empty site, and then has 2 N at 1.48 Å. Stiff modes rule the phonons' mean energy, so the Huang–Rhys factor is a lower bound. In our tests in GaN, this method's emission peaks were 0.15 to 0.9 eV too low.", "A separate search, for the crystal's neutral vacancies, which our DFT code relaxed from a learned potential's guesses, found this defect lower, with a formation energy at the valence-band top of 6.20 eV at a charge of 0, though perhaps on another site. So a stable charge or a level may be missing or wrong here.", "These numbers aren't settled, and are only for information. Counted from the valence-band top, the runs put the level (−1/−2) at 1.76 eV.", "The size correction reaches 2.5 eV, so the energy at a charge of −3 is less sure. The charge −2 is stable by only 0.20 eV, which is within this method's error, so it may not be stable at all. Each charge's spin was chosen at a k-point that splits degenerate levels, and in PBEsol unless another came close there, so a higher one may be the true one. At a charge of +3 it has in effect become N on Ga's site beside a vacancy of N. No barrier to that change was calculated, so a plain vacancy may persist, with other levels. Only the nearest neighbours are listed, so longer bonds may be left out. HSE06 often makes so wide a gap too narrow, by a few tenths of an eV or, in the widest, by over 2 eV, so levels may lie further from one edge or both than is given, and one just inside the true gap may be missed. The edges' error also passes into the formation energies of charged states, and of those with a shallow or localised carrier."]}, "run_times": {"this_property": ["Our DFT code, r²SCAN single point (16 atoms, 45 k-points): 10 s on 4 vCPUs (AMD EPYC).", "Our DFT code, HSE06 single point (16 atoms, 45 k-points): 62 s on 16 vCPUs (AMD EPYC).", "Our DFT code, r²SCAN single point with band energies (16 atoms, 100 k-points, bands at 4 k-points): 15 s on 4 vCPUs (AMD EPYC).", "Our DFT code, r²SCAN DFPT Γ-point phonons, permittivity and Born charges with their ground state (16 atoms, 96 k-points, 336-point k-mesh for the density and further k-points of its own for the field's response): 2.1 min on 16 vCPUs (AMD EPYC).", "pydefect, finite-size charge corrections, 59 runs: 2 to 3 s each on 4 vCPUs, summing to 2.3 min.", "Its runs, timed or not, include those on the perfect crystal, and any on an element, but not those behind its hull of competing phases."]}}